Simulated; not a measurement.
{"formula": "Ti5TaCo6", "space_group": "Immm", "property": "magnetic ordering temperature, exchange couplings and magnons", "method": {"name": "r²SCAN linear response, with a classical Monte Carlo", "program": "The DFT code and UppASD 6.0.2"}, "notes": ["These values belong to the calculated collinear order, which may well not be the real one, and another order would have others.", "The spins are turned slightly, with all the electrons free to relax, and the energy is mapped on E = −Σ J e·e over pairs of unit vectors, so a positive J favours parallel spins.", "The Curie–Weiss temperature is much rougher than an ordering temperature, and can have the wrong sign where couplings compete.", "A coupling's neighbours are the number of such pairs that an atom of its first site has, on average.", "An element's sites are numbered as they come in the structure.", "The values leave out spin–orbit coupling.", "The remaining notes are on the crystal's structure and ground state.", "r²SCAN puts the magnetic metals Cr, Fe and Co too low in energy beside many of their compounds, so one that has been made can seem unstable, most of all where that element is among its competing phases.", "r²SCAN can give a metal moments that are too large, or that the real one lacks, and can choose the wrong order."], "caution": "Some of these results are doubtful; see the notes after them.", "values": {"curie_temperature_K": 530, "mean_field_temperature_K": 661, "curie_weiss_temperature_K": 652, "model_keeps_the_order": true, "magnon_bandwidth_meV": 560, "spin_wave_stiffness_meV_Å2": 783, "exchange_stiffness_pJ_per_m": 12, "mean_spins_with_what_they_induce_μB": {"Co1": 1.17, "Co2": 1.01}, "chief_couplings": [{"pair": "Co1–Co1", "distance_Å": 2.96, "neighbours": 1, "J_meV": 25.4}, {"pair": "Co1–Co1", "distance_Å": 3.05, "neighbours": 1, "J_meV": 17.9}, {"pair": "Co2–Co2", "distance_Å": 2.99, "neighbours": 3, "J_meV": 26.9}, {"pair": "Co2–Co2", "distance_Å": 3.03, "neighbours": 1, "J_meV": 22.2}, {"pair": "Co1–Co2", "distance_Å": 3.01, "neighbours": 4, "J_meV": 20.7}, {"pair": "Co1–Co2", "distance_Å": 5.99, "neighbours": 4, "J_meV": 3.4}]}, "structure": {"cell": {"a": 4.244, "b": 6.01, "c": 12.728}, "sites": [["Ti", "2a", 0, 0, 0], ["Ti", "4i", 0, 0, 0.3326], ["Ti", "4j", 0.5, 0, 0.1671], ["Ta", "2d", 0.5, 0, 0.5], ["Co", "4h", 0, 0.2538, 0.5], ["Co", "8l", 0, 0.2483, 0.1674]], "relaxed_in": "r²SCAN", "starting_structure": "a guess, made by putting other elements into a known structure and scaling its cell"}, "ground_state": {"method": "r²SCAN", "program": "dft", "energy_above_hull_meV_per_atom": 9, "magnetic_order": "ferromagnetic"}, "notes_on_the_results": {"notes": ["In this calculation it is a metal. The moments on Ti1 (0.28 μB), Ti2 (0.24 μB) and Ti3 (0.34 μB) count as induced, and not as spins. Induced moments are by Hirshfeld's partitioning.", "All of one atom's couplings add up to: Co1 +160, Co2 +176 meV. The model fades them out between 12 and 24 Å, and each sum is of the faded ones, though the chief couplings are given whole.", "In the model this order is stable against every small turn, so no spiral, canting or other order lies lower.", "Moments this small change their size as they turn, which the model leaves out, so the temperatures may be wrong by a factor of two or more.", "The magnons are from linear spin-wave theory without anisotropy. The higher magnons would be broadened by the electrons' spin flips. The model holds these small moments at a fixed size, so its magnons may be far off.", "The response is on a k-mesh of 576 points, with a smearing of 0.1 eV.", "A metal's distant couplings converge slowly. In our test on 142 metals of up to 16 atoms, by the force theorem, a k-mesh 1.5 times as fine, with the couplings faded out by 36 Å, changed the mean-field temperature by a median 1%. It changed those stiffnesses and magnon speeds that we would give as values by a median 3%, and one in ten by over 14%, and it reversed the order's stability against small turns in 9 of the metals."]}, "run_times": {"this_property": ["r²SCAN single point (12 atoms, 120 k-points, spin-polarised, light settings): 17 s on 4 vCPUs (Intel Xeon).", "r²SCAN single point with exchange couplings (12 atoms, 576 k-points, spin-polarised): 6.5 min on 16 vCPUs (Intel Xeon).", "UppASD, classical Heisenberg Monte Carlo temperature scan with the model's ground state and spin waves (6 spins and 6,314 couplings per cell, supercells of some thousands of spins): 7.1 min on 4 vCPUs (AMD EPYC).", "Together these used 2.2 vCPU-hours."]}}